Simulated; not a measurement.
{"formula": "Ti2Ta3B6", "space_group": "Cmmm", "property": "relaxed structure and formation energy", "method": {"name": "r²SCAN", "program": "dft", "known_error": "On alloys and other crystals with few anions or none in our tests, it missed measured formation enthalpies by 0.05 eV per atom and volumes by 1.5% on average. Its competing phases and elements may have used any of our builds. Put on one zero, their energies agreed within 0.13 meV per atom in nine of ten, but about one magnetic run in fifty ended in another state."}, "notes": ["A learned potential took the relaxation's first steps, and DFT finished it. No distortion of lower symmetry was looked for, except any that an order of spins or orbitals brings, so the crystal may be unstable against one.", "The values with spin–orbit coupling rest on a further run, with no atom moved. All the others leave it out.", "The hull is built from a list of measured and predicted phases of these elements, in the same method. Most of those were relaxed by a learned potential and then loosely by DFT, which in a few left the potential's cell as it was.", "In our tests the cohesive energies of 22 transition metals missed by 0.4 eV per atom on average, and a compound carries its elements' errors in proportion.", "The states at the Fermi level are averaged over about 0.1 eV.", "A label such as Ta1 counts that element's sites, in the structure's order.", "The formation energy is relative to ω-Ti (lower in r²SCAN than its usual form), bcc Ta and α-rhombohedral B.", "Our list of phases has no other structure of this formula, so none was compared."], "values": {"formation_energy_eV_per_atom": -0.938, "energy_above_hull_meV_per_atom": 26, "cohesive_energy_eV_per_atom": 7.34, "band_gap_eV": 0.0, "states_at_fermi_level_per_eV_per_atom": 0.18, "unenhanced_sommerfeld_coefficient_mJ_per_K2_per_mol_of_atoms": 0.42, "density_g_per_cm3": 10.27, "volume_Å3_per_atom": 10.34, "magnetic_order": "none", "formation_energy_with_spin_orbit_eV_per_atom": -0.937, "band_gap_with_spin_orbit_eV": 0.0, "states_at_fermi_level_with_spin_orbit_per_eV_per_atom": 0.19, "dimensions_of_bonding": 3, "is_polar": false, "nearest_neighbours_Å": {"B–B": 1.81, "Ti–B": 2.32, "Ta–B": 2.38}, "neighbours": {"Ti": "7 B (2 at 2.32, 4 at 2.36 and 1 at 2.56 Å), 6 Ta (4 at 2.87 and 2 at 2.99 Å) and 4 Ti (2 at 3.09 and 2 at 3.27 Å)", "Ta1": "12 B (8 at 2.43 and 4 at 2.47 Å), 4 Ti at 2.99 Å and 4 Ta (2 at 3.09 and 2 at 3.27 Å)", "Ta2": "7 B (4 at 2.38, 2 at 2.42 and 1 at 2.49 Å), 4 Ti at 2.87 Å and 6 Ta (2 at 2.99, 2 at 3.09 and 2 at 3.27 Å)", "B1": "2 B at 1.85 Å (113° apart), 6 Ta (4 at 2.38 and 2 at 2.42 Å) and 1 Ti at 2.56 Å", "B2": "2 B at 1.81 Å (117° apart), 4 Ti at 2.36 Å and 3 Ta (2 at 2.47 and 1 at 2.49 Å)", "B3": "3 B at 1.81 Å, 2 Ti at 2.32 Å and 4 Ta at 2.43 Å"}, "lowest_mixture_of_other_formulas": [{"formula": "TiTa3B4", "space_group": "Pmm2", "share_of_atoms": 0.727, "formation_energy_eV_per_atom": -0.907, "structure_is_from": "the Materials Project"}, {"formula": "TiB2", "space_group": "P6/mmm", "share_of_atoms": 0.273, "formation_energy_eV_per_atom": -1.115, "structure_is_from": "the Materials Project"}], "energy_above_that_mixture_meV_per_atom": 26}, "structure": {"cell": {"a": 3.092, "b": 22.497, "c": 3.27}, "sites": [["Ti", "4i", 0, 0.3864, 0], ["Ta", "2a", 0, 0, 0], ["Ta", "4j", 0, 0.1931, 0.5], ["B", "4i", 0, 0.2727, 0], ["B", "4j", 0, 0.0822, 0.5], ["B", "4j", 0, 0.4597, 0.5]], "relaxed_in": "r²SCAN", "before_relaxation": {"source": "a calculated one from the Open Quantum Materials Database", "space_group": "Cmmm", "cell": {"a": 3.1, "b": 22.54, "c": 3.281}, "sites": [["Ti", "4i", 0, 0.3864, 0], ["Ta", "2a", 0, 0, 0], ["Ta", "4j", 0, 0.1929, 0.5], ["B", "4i", 0, 0.2726, 0], ["B", "4j", 0, 0.0822, 0.5], ["B", "4j", 0, 0.4596, 0.5]]}}, "notes_on_the_results": {"notes": ["The relaxed crystal is itself among the listed phases, one from OQMD.", "No lower state came from starting with parallel spins."]}, "run_times": {"relaxation_and_ground_state": ["The learned potential PET-MAD, first guess at the structure, which DFT may not use (11 atoms): 11 s on 4 vCPUs (Intel Xeon).", "r²SCAN single point, 5 runs (11 atoms): from 6 s (432 k-points, spin-polarised, light settings) to 14 s (960 k-points) on 4 vCPUs (AMD EPYC), summing to 44 s.", "r²SCAN relaxation, 2 runs (11 atoms): 26 s (495 k-points, 6 steps) and 44 s (960 k-points, 4 steps) on 4 vCPUs (Intel Xeon).", "r²SCAN single point with band energies (11 atoms, 560 k-points, bands at 429 k-points): 1.7 min on 4 vCPUs (AMD EPYC 7R43).", "r²SCAN single point with density of states (11 atoms, 200 k-points, 1,600-point k-mesh for the density of states): 14 s on 4 vCPUs (AMD EPYC 9R45).", "r²SCAN+SOC single point with density of states (11 atoms, 200 k-points, 1,600-point k-mesh for the density of states): 45 s on 4 vCPUs (AMD EPYC).", "Together these used 19 vCPU-minutes."]}}